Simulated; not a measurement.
{"formula": "La5YMg4", "space_group": "P4/mmm", "property": "magnetic ground state among collinear orders", "method": {"name": "r²SCAN", "program": "dft", "known_error": "On metals with no moment on V to Ni or in an f shell in our tests, it told rightly whether a magnet has a net moment or is an antiferromagnet in 4 of 7, gave moments to 7 of 18 that have no magnetic order, and made weak magnets' moments several times too large. Its competing phases and elements may have used any of our builds. Put on one zero, their energies agreed within 0.13 meV per atom in nine of ten, but about one magnetic run in fifty ended in another state."}, "notes": ["The moments are spins alone, and a site's is that within a sphere whose radius is about 0.4 of its atom's shortest bond.", "A label such as La1 counts that element's sites, in the structure's order.", "The polarisation is averaged over about 0.1 eV."], "caution": "Some of these results are doubtful; see the notes after them.", "values": {"magnetic_order": "ferromagnetic", "kind_of_order_is_decided_in_this_method": false, "net_moment_μB_per_formula_unit": 0.73, "magnetisation_T": 0.026, "site_moments_μB": {"La1": 0.11, "La2": -0.11, "La3": 0.15, "Y": 0.29, "Mg2": -0.04}, "spin_polarisation_at_fermi_level_percent": 4, "list_of_orders": [{"order": "parallel spins (0.1 μB on La)", "energy_meV_per_magnetic_atom": 0}, {"order": "another order (0.1 μB on La)", "energy_meV_per_magnetic_atom": 1.4}, {"order": "spins opposed in half of the Y–Y pairs at 3.95 Å (no moment on La and 0.2 μB on Y)", "energy_meV_per_magnetic_atom": 11.6}, {"order": "spins opposed in 1/4 of the Y–Y pairs at 3.95 Å (0.1 μB on La and 0.2 μB on Y)", "energy_meV_per_magnetic_atom": 12.6}]}, "structure": {"cell": {"a": 3.95, "c": 20.862}, "sites": [["La", "1a", 0, 0, 0], ["La", "2g", 0, 0, 0.1927], ["La", "2g", 0, 0, 0.3856], ["Y", "1d", 0.5, 0.5, 0.5], ["Mg", "2h", 0.5, 0.5, 0.0963], ["Mg", "2h", 0.5, 0.5, 0.2897]], "relaxed_in": "r²SCAN", "starting_structure": "a calculated one from the Alexandria database"}, "ground_state": {"method": "r²SCAN", "program": "dft", "energy_above_hull_meV_per_atom": 18}, "notes_on_the_results": {"notes": ["By their coarse meshes of k-points, the list's energies can be several meV off.", "The magnetic order is undecided, since the lowest states are too close to rank with confidence. One of them has opposed spins and no net moment, and the values are for another. DFT often gives a metal weak moments that the real one lacks, so this one's may not be real.", "This is the lowest state found from eight collinear starts. The list's distances and energies, per magnetic atom, are from rougher runs with fewer k-points, on the structure relaxed from parallel spins. With the full k-points, and relaxed only where that promised a gain, the best other state lies 2.4 meV per magnetic atom higher. The list leaves out the state without moments, which lies at +14.6. The atoms that count as magnetic here are 2/5 of the La and all of the Y."]}}